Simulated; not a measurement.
{"material": "amorphous Ge₃₇Se₄₆Te₁₇", "family": "infrared chalcogenide glasses", "design": {"base": "Se", "second": "Ge", "second_percent": 37, "third": "Te", "third_percent": 17, "fourth": null, "fourth_percent": 0}, "nominal_atomic_percent": {"Ge": 37.0, "Se": 46.0, "Te": 17.0}, "method": "One cell of this glass, which learned potentials quenched from the melt and DFT then relaxed. One cell's values scatter about the glass's. The melts were cooled under a load, which was chosen to bring six trial glasses near their measured densities. So fast a quench leaves more disorder than a real glass has, and the composition may really crystallise or unmix. VASP then calculated the cells in r²SCAN+rVV10 at one k-point, without spin. A cell counts as relaxed if no force is over 0.15 eV/Å. A learned potential proposes how the ions follow a strain or a field, and directions in which it slides are pinned. That can leave one cell's modulus a fifth too high. The moduli are Voigt's averages, an upper bound. Neighbours are counted within 0.4 Å of the sum of their covalent radii but not across four-membered rings, and their means are over the atoms. The mean bond length averages each kind of bond's median. The formation energy is from the elements' crystals and molecules, whose runs had their own cutoff and k-meshes, with no correction. The electrons' responses are plain r²SCAN's. The spectrum is of independent electrons on a finer mesh, with the empty bands raised by HSE06's shift. Tauc's line is fitted where α is 100,000 to 400,000 per cm. The index is at 1550 nm, from that spectrum alone. The index leaves out the defects' absorption, below the Tauc gap or under 0.25 eV in r²SCAN. A nearly gapless cell's index can be a fifth from the others'.", "check_against_measurements": {"summary": "Against measurements on chalcogenide films and glasses, this method's mean error, and its root-mean-square error in a change, were: density 3% low and 4% (32 cases, and 1 with no value); Young's modulus 14% low and 20% (32 cases); index 7% high and 11% (18 cases); dielectric constant κ 4% high and 24% (8 cases, and 2 with no value); Tauc gap 22% low and 29% (27 cases). Over amorphous materials of all sorts, they were 1% high and 2% for 50 bond lengths, and 1% high and 13% for 53 coordination numbers. Between like materials the Tauc gap did no better than predicting no change. There were too few cases to judge dielectric constant κ. No formation energy or thermal conductivity was compared.", "properties": {"density": {"bar": "met", "least_change_taken_as_resolved": "10%"}, "Young's modulus": {"bar": "missed, with an error in a change of 20%, against a bar of 13% and 44% for predicting no change", "least_change_taken_as_resolved": "22%"}, "refractive index": {"bar": "missed, with an error in a change of 11%, against a bar of 3.5% and 22% for predicting no change", "least_change_taken_as_resolved": "13%"}, "mean bond length": {"bar": "missed, with an error in a change of 2.7% among films, against a bar of 2% and 22% for predicting no change", "least_change_taken_as_resolved": "4%"}, "mean coordination number": {"bar": "missed, with an error in a change of 13% (15% among films), against a bar of 10% and 69% for predicting no change", "least_change_taken_as_resolved": "17%"}}, "failed": {"Tauc gap, between like materials": "an error in a change of 29%, against a bar of 9% and 24% for predicting no change"}}, "atoms_in_the_cell": {"Ge": 37, "Se": 46, "Te": 17}, "density_g_per_cm3": 4.79, "youngs_modulus_gpa": 22.15, "mean_coordination": 2.7, "mean_bond_length_angstrom": 2.472, "formation_energy_ev_per_atom": -0.12, "static_dielectric_constant": 15.227, "refractive_index": 3.231, "tauc_gap_ev": 0.964, "bulk_modulus_gpa": 17.658, "shear_modulus_gpa": 8.579, "electronic_dielectric_constant": 9.745, "hse06_gap_between_levels_at_gamma_ev": 0.997, "failures": [], "structure_from_the_learned_potential": {"cubic_cell_side_angstrom": 14.412, "positions_angstrom": {"Ge": [[7.125, 12.149, 8.62], [11.352, 0.826, 10.221], [3.495, 8.671, 5.968], [0.091, 9.501, 13.066], [1.624, 5.595, 5.844], [12.231, 9.2, 14.059], [10.245, 8.67, 6.129], [8.006, 6.798, 10.331], [1.134, 11.388, 4.254], [0.868, 3.939, 13.721], [11.019, 13.377, 12.922], [4.893, 2.003, 12.676], [6.89, 10.044, 7.262], [6.273, 4.37, 8.21], [12.564, 6.468, 5.197], [9.029, 5.48, 3.226], [4.034, 13.337, 10.691], [12.781, 12.558, 0.062], [6.991, 5.627, 13.924], [14.099, 1.647, 1.408], [3.824, 8.737, 0.175], [3.436, 12.002, 7.417], [1.813, 7.639, 13.638], [13.917, 0.025, 7.904], [13.675, 12.431, 10.467], [9.114, 14.233, 1.508], [11.274, 6.72, 8.772], [7.417, 10.746, 3.721], [4.731, 3.494, 5.668], [12.904, 3.46, 7.145], [7.488, 3.06, 11.425], [8.324, 13.304, 5.513], [6.825, 8.124, 2.088], [11.958, 8.028, 10.927], [6.639, 1.284, 3.415], [8.959, 2.506, 0.686], [0.757, 0.047, 4.588]], "Se": [[8.474, 1.184, 4.924], [8.969, 12.8, 13.927], [5.848, 6.453, 9.183], [0.375, 2.195, 3.628], [5.605, 13.964, 8.984], [8.453, 9.161, 9.386], [8.686, 6.976, 1.177], [13.264, 12.203, 8.036], [12.237, 1.212, 6.704], [1.747, 5.721, 0.664], [9.09, 13.241, 7.741], [11.438, 1.251, 12.69], [12.714, 7.882, 7.172], [0.22, 6.474, 4.111], [7.155, 7.628, 12.503], [1.223, 9.733, 2.595], [13.932, 0.872, 10.108], [9.302, 6.746, 7.446], [4.611, 1.326, 4.646], [8.059, 3.065, 9.132], [11.578, 4.365, 5.435], [13.146, 3.627, 0.412], [3.247, 1.178, 11.129], [6.987, 0.938, 12.412], [4.575, 9.702, 8.049], [12.455, 14.374, 1.613], [7.138, 8.495, 4.471], [5.39, 4.168, 11.787], [10.927, 7.537, 3.883], [11.104, 12.642, 10.668], [10.597, 9.388, 12.322], [2.3, 12.116, 9.666], [10.439, 3.717, 2.192], [6.787, 10.452, 1.429], [2.34, 7.062, 7.496], [3.339, 4.894, 4.34], [11.955, 10.747, 1.392], [4.184, 3.234, 7.958], [4.912, 6.927, 1.305], [6.69, 13.924, 1.871], [2.476, 13.232, 3.488], [1.623, 10.394, 6.385], [6.876, 4.495, 5.893], [1.614, 0.27, 6.809], [0.854, 3.65, 7.013], [6.162, 12.198, 5.17]], "Te": [[3.695, 10.457, 2.099], [1.508, 1.25, 13.952], [4.515, 12.494, 13.093], [9.754, 11.849, 3.873], [4.036, 2.156, 0.746], [0.805, 12.012, 13.676], [7.775, 11.143, 10.929], [12.064, 4.338, 9.478], [13.312, 12.634, 4.566], [2.873, 6.798, 11.433], [5.208, 9.743, 12.575], [6.638, 3.444, 1.874], [12.136, 6.838, 0.597], [12.838, 6.049, 12.442], [9.263, 4.217, 12.934], [14.164, 9.408, 10.457], [1.479, 4.423, 11.197]]}}, "structure_relaxed_by_dft": {"cubic_cell_side_angstrom": 14.33, "positions_angstrom": {"Ge": [[7.055, 12.055, 8.622], [11.187, 0.69, 10.085], [3.45, 8.588, 5.95], [0.053, 9.448, 13.043], [1.585, 5.561, 5.832], [12.164, 9.124, 14.093], [10.141, 8.689, 6.102], [8.037, 6.757, 10.309], [1.062, 11.369, 4.206], [0.956, 3.851, 13.536], [10.874, 13.185, 12.879], [4.939, 2.003, 12.544], [6.831, 9.992, 7.183], [6.327, 4.357, 8.125], [12.47, 6.501, 5.159], [9.047, 5.461, 3.222], [3.98, 13.281, 10.665], [12.671, 12.484, 0.119], [6.989, 5.566, 13.821], [14.002, 1.651, 1.342], [3.731, 8.687, 0.237], [3.399, 11.996, 7.367], [1.734, 7.588, 13.604], [13.796, 0.021, 7.844], [13.63, 12.363, 10.465], [9.027, 14.063, 1.559], [11.247, 6.729, 8.731], [7.346, 10.615, 3.728], [4.697, 3.496, 5.623], [12.826, 3.448, 7.088], [7.585, 3.088, 11.316], [8.273, 13.211, 5.534], [6.78, 8.003, 2.077], [11.787, 8.032, 10.904], [6.596, 1.282, 3.383], [9.024, 2.472, 0.615], [0.722, 0.14, 4.5]], "Se": [[8.423, 1.161, 4.921], [8.853, 12.578, 13.932], [5.917, 6.455, 9.061], [0.308, 2.295, 3.558], [5.595, 13.909, 8.996], [8.47, 9.117, 9.314], [8.667, 6.902, 1.131], [13.141, 12.123, 8.014], [12.116, 1.216, 6.632], [1.722, 5.605, 0.648], [9.053, 13.119, 7.747], [11.147, 1.16, 12.553], [12.626, 7.974, 7.097], [0.195, 6.408, 4.068], [7.042, 7.582, 12.419], [1.187, 9.632, 2.633], [13.798, 0.894, 10.038], [9.287, 6.701, 7.402], [4.542, 1.343, 4.587], [8.139, 3.06, 9.009], [11.46, 4.408, 5.434], [13.07, 3.487, 0.114], [3.221, 1.22, 11.039], [7.077, 0.967, 12.324], [4.525, 9.664, 8.012], [12.268, 0.058, 1.569], [7.086, 8.352, 4.485], [5.451, 4.153, 11.622], [10.853, 7.569, 3.814], [11.033, 12.457, 10.618], [10.465, 9.314, 12.409], [2.273, 12.039, 9.637], [10.409, 3.63, 2.265], [6.731, 10.329, 1.43], [2.265, 7.02, 7.504], [3.316, 4.928, 4.315], [11.907, 10.668, 1.517], [4.217, 3.235, 7.931], [4.868, 6.832, 1.286], [6.583, 13.812, 1.869], [2.386, 13.195, 3.35], [1.607, 10.4, 6.34], [6.858, 4.479, 5.78], [1.59, 0.235, 6.737], [0.853, 3.521, 6.836], [6.11, 12.092, 5.195]], "Te": [[3.676, 10.34, 2.234], [1.52, 1.197, 13.856], [4.505, 12.499, 13.08], [9.677, 11.732, 3.875], [4.117, 2.232, 0.706], [0.809, 11.9, 13.682], [7.695, 11.0, 10.907], [12.191, 4.401, 9.462], [13.166, 12.668, 4.505], [2.913, 6.917, 11.396], [5.048, 9.744, 12.529], [6.65, 3.433, 1.818], [12.114, 6.714, 0.616], [12.948, 6.128, 12.382], [9.322, 4.305, 12.85], [14.011, 9.39, 10.413], [1.772, 4.377, 11.104]]}}, "run_times": ["melt and quench on a learned NEP in LAMMPS, and an anneal on PET-MAD-S 1.6, 6 runs (100 atoms): 672 to 730 s each on 4 vCPUs (Intel Xeon).", "r²SCAN+rVV10 relaxation in VASP, 6 runs (100 atoms): 344 to 1,231 s each on 16 vCPUs (AMD EPYC).", "r²SCAN response to a field in VASP, 4 runs (100 atoms): 1,457 to 3,873 s each on 16 vCPUs (AMD EPYC, Intel Xeon).", "r²SCAN+rVV10 force constants in VASP, 4 runs (100 atoms): 381 to 635 s each on 16 vCPUs (AMD EPYC, Intel Xeon).", "r²SCAN+rVV10 elastic constants in VASP, 6 runs (100 atoms): 683 to 1,355 s each on 16 vCPUs (AMD EPYC).", "HSE06 levels in VASP, 4 runs (100 atoms): 163 to 220 s each on 16 vCPUs (AMD EPYC, Intel Xeon).", "r²SCAN optical spectrum in VASP, 4 runs (100 atoms): 397 to 734 s each on 16 vCPUs (AMD EPYC, Intel Xeon)."]}